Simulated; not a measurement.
{"formula": "TiO(SO4)", "space_group": "C2/c", "property": "spin–orbit splittings at the band edges", "method": {"name": "r²SCAN with spin–orbit coupling", "program": "dft", "known_error": "In our tests on 11 semiconductors with no atom heavier than tellurium, r²SCAN's split-off energies were typically 5% under the measured ones (in Carrier and Wei, arXiv:cond-mat/0403409), while its gaps are usually too narrow, and its spin splittings have had only one test against measurement (Sakano et al., arXiv:1205.3005)."}, "notes": ["The bands, and so the gap, were made self-consistent with spin–orbit coupling, with no atom moved.", "The crystal has an inversion, which with time reversal keeps every level twofold, so no band's spins are split.", "Coordinates of k are in the reciprocal axes of the conventional cell.", "The remaining notes are on the crystal's structure and ground state.", "In a wide-gap oxide of Ti, V, Nb, Ta, Mo or W, the gap in r²SCAN is typically 0 to 15% below the measured edge of absorption, by our tests."], "structure": {"cell": {"a": 5.145, "b": 13.783, "c": 9.489, "beta": 89.94}, "sites": [["Ti", "4c", 0.25, 0.25, 0], ["Ti", "4e", 0, 0.0887, 0.25], ["S", "8f", 0.2499, 0.3919, 0.4331], ["O", "8f", 0.0092, 0.3481, 0.0851], ["O", "8f", 0.0515, 0.1851, 0.5912], ["O", "8f", 0.201, 0.1709, 0.1566], ["O", "8f", 0.2219, 0.0313, 0.6698], ["O", "8f", 0.2268, 0.0699, 0.4216]], "relaxed_in": "r²SCAN", "starting_structure": "a calculated one from the Materials Project"}, "values": {"r²SCAN_gap_without_the_coupling_eV": 3.08, "r²SCAN_gap_with_the_coupling_eV": 3.08, "valence_top_at": "near k = (0.08, 1, 0.33)", "conduction_bottom_at": "zone-boundary point k = (0, 1, 0)", "valence_spin_splitting_meV": 0, "valence_spin_splitting_coefficient_α_eV_Å": 0, "conduction_spin_splitting_meV": 0, "conduction_spin_splitting_coefficient_α_eV_Å": 0}, "ground_state": {"method": "r²SCAN", "program": "dft", "energy_above_hull_meV_per_atom": 0, "magnetic_order": "none"}, "notes_on_the_results": {"notes": ["Without the coupling, neither edge is a threefold level that lies clear of the other bands, so no split-off energy is given."]}, "run_times": {"this_property": ["r²SCAN+SOC single point with band energies (28 atoms, 45 k-points, with a search for the band edges over many further k-points): 29 s on 16 vCPUs (AMD EPYC)."]}}